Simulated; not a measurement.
{"formula": "Cs2AgBiF6", "space_group": "Fm-3m", "property": "refractive index and optical absorption", "method": {"name": "r²SCAN with spin–orbit coupling, by independent particles, with the shift that would give HSE06's gap without the coupling, and without excitons, local fields or phonons", "program": "dft", "known_error": "In our tests it missed 15 measured gaps of compounds of Tl, Pb or Bi by 0.4 eV on average, mostly too low, and eight refractive indices were 4% too high."}, "notes": ["Each transition is smeared by 0.1 eV, which limits how well an onset is placed.", "The remaining notes are on the crystal's structure and ground state.", "r²SCAN puts Cu's and Ag's filled d levels too high, so such a compound's gap is typically 1 to 2 eV too narrow, and can close.", "With spin–orbit coupling a gap in r²SCAN is usually too narrow, so it needn't be nearer the real one than the gap without."], "values": {"refractive_index_at_long_wavelengths": 1.68, "electronic_permittivity": 2.81, "refractive_index_at_589_nm": 1.71, "abbe_number": 26, "onset_of_direct_absorption_at_1_per_μm_eV": 4.44, "onset_above_band_gap_eV": 0.59, "onset_of_direct_absorption_at_10_per_μm_eV": 4.44, "direct_absorption_at_589_nm_per_μm": 0, "efficiency_of_an_ideal_solar_cell_0.5_μm_thick_by_direct_absorption_percent": 0.0}, "structure": {"cell": {"a": 9.358}, "sites": [["Cs", "8c", 0.25, 0.25, 0.25], ["Ag", "4a", 0, 0, 0], ["Bi", "4b", 0.5, 0.5, 0.5], ["F", "24e", 0.2588, 0, 0]], "relaxed_in": "r²SCAN", "starting_structure": "a calculated one from the Materials Project"}, "ground_state": {"method": "r²SCAN", "program": "dft", "energy_above_hull_meV_per_atom": 7, "magnetic_order": "none"}, "notes_on_the_results": {"notes": ["Every transition is moved up by 1.22 eV, which without the coupling would make the least direct gap 5.17 eV, as in HSE06. The coupling narrows r²SCAN's least direct gap by 0.72 eV, to 3.22 eV, which the shift makes 4.44 eV. It narrows r²SCAN's band gap by 0.45 eV, and the same change turns the 4.31 eV in HSE06 into 3.86 eV.", "Up to 11 eV, the mean ε₂, smoothed by 0.1 eV, has 5 peaks, of which the lowest in energy and the most prominent are 3.1 at 4.6 eV, 2.2 at 5.8 eV, 1.5 at 7.8 eV and 1.8 at 8.6 eV.", "Without the coupling, by the same functional and shift, absorption would reach 1 per μm at 5.17 eV, which is 0.86 eV above its band gap of 4.31 eV; the index at 589 nm would be 1.68; the Abbe number would be 35.0; a film's efficiency would be 0.0%."]}, "run_times": {"this_property": ["r²SCAN single point (10 atoms, 4×4×4 k-mesh): 3 s on 4 vCPUs (AMD EPYC).", "HSE06 single point with band energies (10 atoms, 3×3×3 k-mesh, bands at 4 k-points): 9 s on 16 vCPUs (Intel Xeon).", "r²SCAN+SOC single point with band energies (10 atoms, 4×4×4 k-mesh, with a search for the band edges over many further k-points): 8 s on 16 vCPUs (Intel Xeon).", "r²SCAN+SOC single point with independent-particle optics (10 atoms, 5×5×5 k-mesh, 30×30×30 k-mesh for the optics, 174 bands): 7.7 min on 16 vCPUs (Intel Xeon).", "r²SCAN single point with independent-particle optics (10 atoms, 5×5×5 k-mesh, 30×30×30 k-mesh for the optics, 87 bands): 34 s on 16 vCPUs (AMD EPYC).", "r²SCAN single point with independent-particle optics (10 atoms, 5×5×5 k-mesh, 87 bands, k·p interpolation between the k-points): 12 s on 4 vCPUs (AMD EPYC).", "Together these used 2.3 vCPU-hours."]}}